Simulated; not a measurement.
{"formula": "NiSnGe", "space_group": "F-43m", "property": "orbital make-up of the electronic states", "method": {"name": "r²SCAN, with Löwdin's projections of the states", "program": "our DFT code", "known_error": "In our tests on 61 crystals, our DFT code and VASP agreed within 0.05 eV on a centre and 1 point on a share nine times in ten, but another choice of orbitals often changes a share by 10 to 60% of itself, and typically moves a centre by 0.1 eV, or by 0.3 for an early metal's d and 0.7 for a metal's p."}, "notes": ["Our DFT code projects the states on free atoms' orbitals, made orthogonal by Löwdin's method, and our own script averages over energy, so counts and shares are approximate.", "A shell's centre is the mean energy of the middle 80% of its filled states, over all its element's atoms, and its marks are the means around their 10% and 90% points. Its count includes its share of the bonds, so a formally empty shell has one too.", "Energies are from the Fermi level, and states are counted down to −12 eV, or −17 for Sn 5s, Sn 5p, Ge 4s and Ge 4p. A shell may have gaps between its marks, so its centre is a mean and needn't be a level. Weight in a distant band can pull a mark far out, and the centre too.", "Densities of states are of both spins, and are converged to about 5%, except beside narrow peaks and in dips. Those at the Fermi level are averaged over about 0.1 eV, so beside a steep edge they take in its tail.", "The rest of the states lies in shells that aren't named, such as most elements' outer s, or in no orbital, as between the atoms. Most metals' empty p shells aren't projected on, so their neighbours' counts and shares take in part of that weight.", "These states are calculated without spin–orbit coupling, which would split Sn 5p.", "The remaining notes are on the crystal's structure and ground state.", "r²SCAN puts grey tin, the reference for Sn, about 0.1 eV per atom too far below white tin, the metal (against the real difference in Mehl et al., arXiv:2010.07168). So a metal's formation energy can be about 0.1 eV too high for each Sn atom, as our fit to measured intermetallics also finds, with a wide scatter. That changes its energy above the hull only where elemental Sn is a competing phase."], "values": {"filled_shells": {"Ni 3d": {"electrons_per_atom": 8.9, "centre_eV": -2.41, "lower_mark_eV": -3.8, "upper_mark_eV": -1.4}, "Sn 5s": {"electrons_per_atom": 1.4, "centre_eV": -7.87, "lower_mark_eV": -11.3, "upper_mark_eV": -2.7}, "Sn 5p": {"electrons_per_atom": 2.5, "centre_eV": -4.3, "lower_mark_eV": -9.8, "upper_mark_eV": -1.1}, "Ge 4s": {"electrons_per_atom": 1.5, "centre_eV": -8.77, "lower_mark_eV": -11.5, "upper_mark_eV": -2.9}, "Ge 4p": {"electrons_per_atom": 2.8, "centre_eV": -4.05, "lower_mark_eV": -8.4, "upper_mark_eV": -1.0}}, "states_at_the_fermi_level_per_eV_per_atom": 0.35, "mean_states_per_eV_per_atom_in_ranges_from_the_fermi_level": {"−1.5 to 0 eV": 0.46, "−0.3 to 0 eV": 0.35, "0 to 0.3 eV": 0.35, "0 to 1.5 eV": 0.42}, "shares_at_the_fermi_level_percent": {"Ni 3d": 38, "Ge 4p": 21, "Sn 5p": 18, "Sn 5s": 10, "Ge 4s": 8, "the rest": 5}, "states_at_the_fermi_level_per_eV_per_atom_of_its_element": {"Ni 3d": 0.41, "Sn 5s": 0.11, "Sn 5p": 0.19, "Ge 4s": 0.086, "Ge 4p": 0.22}}, "structure": {"cell": {"a": 5.967}, "sites": [["Ni", "4a", 0, 0, 0], ["Sn", "4c", 0.25, 0.25, 0.25], ["Ge", "4d", 0.75, 0.75, 0.75]], "relaxed_in": "r²SCAN", "starting_structure": "a calculated one from the Open Quantum Materials Database"}, "ground_state": {"method": "r²SCAN", "program": "our DFT code", "energy_above_hull_meV_per_atom": 90, "magnetic_order": "none"}, "notes_on_the_results": {"notes": ["Within 1.5 eV of the Fermi level the density of states, per eV and atom and averaged over about 0.1 eV, is highest (0.95) at the lower end of that range. Within 1.5 eV of the Fermi level it is lowest (0.23) at the upper end of that range."]}, "run_times": {"this_property": ["Our DFT code, r²SCAN single point with density of states (3 atoms, 10×10×10 k-mesh, 19×19×19 k-mesh for the density of states): 14 s on 4 vCPUs (AMD EPYC)."]}}